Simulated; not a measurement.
{"formula": "CuAg6", "space_group": "I4/mmm", "property": "relaxed structure and formation energy", "method": {"name": "r²SCAN", "program": "dft", "known_error": "On alloys and other crystals with few anions or none in our tests, it missed measured formation enthalpies by 0.05 eV per atom and volumes by 1.5% on average. Its competing phases and elements may have used any of our builds. Put on one zero, their energies agreed within 0.13 meV per atom in nine of ten, but about one magnetic run in fifty ended in another state."}, "notes": ["A learned potential took the relaxation's first steps, and DFT finished it. No distortion of lower symmetry was looked for, except any that an order of spins or orbitals brings, so the crystal may be unstable against one.", "The hull is built from a list of measured and predicted phases of these elements, in the same method. Most of those were relaxed by a learned potential and then loosely by DFT, which in a few left the potential's cell as it was.", "In our tests the cohesive energies of 22 transition metals missed by 0.4 eV per atom on average, and a compound carries its elements' errors in proportion.", "The states at the Fermi level are averaged over about 0.1 eV.", "A label such as Ag1 counts that element's sites, in the structure's order.", "The formation energy is relative to fcc Cu and fcc Ag.", "Our list of phases has no other structure of this formula, so none was compared."], "values": {"formation_energy_eV_per_atom": 0.035, "energy_above_hull_meV_per_atom": 35, "cohesive_energy_eV_per_atom": 2.98, "band_gap_eV": 0.0, "states_at_fermi_level_per_eV_per_atom": 0.27, "unenhanced_sommerfeld_coefficient_mJ_per_K2_per_mol_of_atoms": 0.63, "density_g_per_cm3": 10.25, "volume_Å3_per_atom": 16.46, "magnetic_order": "none", "dimensions_of_bonding": 3, "is_polar": false, "nearest_neighbours_Å": {"Cu–Ag": 2.68, "Ag–Ag": 2.89}, "neighbours": {"Cu": "8 Ag at 2.68 Å and 4 Cu at 2.89 Å [cuboctahedron]", "Ag1": "12 Ag (4 at 2.89 and 8 at 2.91 Å) [cuboctahedron]", "Ag2": "12 Ag (4 at 2.89 and 8 at 2.91 Å) [cuboctahedron]", "Ag3": "4 Cu at 2.68 Å and 8 Ag (4 at 2.89 and 4 at 2.91 Å) [cuboctahedron]"}, "lowest_mixture_of_other_formulas": [{"formula": "Ag", "share_of_atoms": 0.857}, {"formula": "Cu", "share_of_atoms": 0.143}], "energy_above_that_mixture_meV_per_atom": 35}, "structure": {"cell": {"a": 2.886, "c": 27.66}, "sites": [["Cu", "2a", 0, 0, 0], ["Ag", "4e", 0, 0, 0.1377], ["Ag", "4e", 0, 0, 0.2874], ["Ag", "4e", 0, 0, 0.4372]], "relaxed_in": "r²SCAN", "before_relaxation": {"source": "a calculated one from the Open Quantum Materials Database", "space_group": "I4/mmm", "cell": {"a": 2.918, "c": 28.145}, "sites": [["Cu", "2a", 0, 0, 0], ["Ag", "4e", 0, 0, 0.1385], ["Ag", "4e", 0, 0, 0.2869], ["Ag", "4e", 0, 0, 0.437]]}}, "notes_on_the_results": {"notes": ["The relaxed crystal is itself among the listed phases, one from OQMD.", "No lower state came from starting with parallel spins."]}, "run_times": {"relaxation_and_ground_state": ["The learned potential PET-MAD, first guess at the structure, which DFT may not use (7 atoms): 11 s on 4 vCPUs (AMD EPYC).", "r²SCAN single point, 5 runs (7 atoms): from 8 s (81 k-points, spin-polarised) to 16 s (784 k-points) on 4 vCPUs (AMD EPYC), summing to 53 s.", "r²SCAN relaxation (7 atoms, 324 k-points, 6 steps): 16 s on 4 vCPUs (AMD EPYC).", "r²SCAN relaxation (7 atoms, 784 k-points, 6 steps): 11 s on 16 vCPUs (AMD EPYC).", "r²SCAN single point with band energies (7 atoms, 400 k-points, bands at 198 k-points): 13 s on 4 vCPUs (AMD EPYC).", "Together these used 9.1 vCPU-minutes."]}}